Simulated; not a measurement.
{"formula": "C22H16Cd3N30S6", "space_group": "P-1", "property": "refractive index and optical absorption", "method": {"name": "r²SCAN+rVV10 by independent particles, moved to HSE06's gap, without excitons, local fields, phonons or spin–orbit coupling", "program": "dft", "known_error": "In our tests on 54 crystals with direct gaps over 1.2 eV, it missed the refractive index measured below the gap by 3% on average, while Abbe numbers were about a quarter too high, and absorption near the edge was often only half the measured."}, "notes": ["Local fields would lower the index and the absorption most for light polarised perpendicular to its layers. In our tests on four layered semiconductors, that index less the one within the layers was 0.2 to 0.6 too high, so a large birefringence may be half the real one, and a small one many times too small or of the wrong sign.", "Coordinates of k are in the reciprocal axes of the conventional cell.", "The remaining notes are on the crystal's structure and ground state.", "The gap in r²SCAN+rVV10 is typically 20 to 30% too narrow, by our tests."], "values": {"refractive_index_at_long_wavelengths": 1.8, "electronic_permittivity": 3.25, "refractive_index_at_589_nm": 1.84, "refractive_index_at_589_nm_by_polarisation": {"at 40° from a": 1.76, "at 20° from b": 1.84, "at 38° from c": 1.92}, "birefringence_at_long_wavelengths": 0.148, "birefringence_at_589_nm": 0.161, "abbe_number": 29, "onset_of_direct_absorption_at_1_per_μm_eV": 4.73, "onset_above_band_gap_eV": 0.17, "onset_of_direct_absorption_at_10_per_μm_eV": 4.99, "direct_absorption_at_589_nm_per_μm": 0, "efficiency_of_an_ideal_solar_cell_0.5_μm_thick_by_direct_absorption_percent": 0.0}, "structure": {"cell": {"a": 6.84, "b": 10.444, "c": 13.927, "alpha": 88.06, "beta": 80.42, "gamma": 80.54}, "sites": [["Cd", "1a", 0, 0, 0], ["Cd", "2i", 0.2602, 0.6293, 0.5857], ["C", "2i", 0.031, 0.0856, 0.361], ["C", "2i", 0.0904, 0.5543, 0.3867], ["C", "2i", 0.1642, 0.3863, 0.0629], ["C", "2i", 0.1916, 0.1358, 0.7932], ["C", "2i", 0.2565, 0.181, 0.0966], ["C", "2i", 0.2443, 0.1716, 0.5419], ["C", "2i", 0.3432, 0.7946, 0.0952], ["C", "2i", 0.3723, 0.9703, 0.7105], ["C", "2i", 0.3804, 0.6407, 0.8765], ["C", "2i", 0.4166, 0.3375, 0.26], ["C", "2i", 0.473, 0.2548, 0.6011], ["N", "2i", 0.0565, 0.3197, 0.0216], ["N", "2i", 0.0753, 0.8233, 0.6012], ["N", "2i", 0.114, 0.1905, 0.044], ["N", "2i", 0.1961, 0.5704, 0.4416], ["N", "2i", 0.1968, 0.0329, 0.8488], ["N", "2i", 0.2756, 0.8832, 0.0498], ["N", "2i", 0.2921, 0.3028, 0.1109], ["N", "2i", 0.2877, 0.6192, 0.8059], ["N", "2i", 0.3022, 0.1003, 0.7046], ["N", "2i", 0.31, 0.9281, 0.797], ["N", "2i", 0.3334, 0.1749, 0.6227], ["N", "2i", 0.3249, 0.245, 0.4743], ["N", "2i", 0.4328, 0.3335, 0.1616], ["N", "2i", 0.416, 0.6332, 0.7201], ["N", "2i", 0.4678, 0.2978, 0.5123], ["H", "2i", 0.114, 0.2327, 0.811], ["H", "2i", 0.156, 0.4905, 0.0625], ["H", "2i", 0.1235, 0.118, 0.5387], ["H", "2i", 0.2889, 0.317, 0.3113], ["H", "2i", 0.3357, 0.0934, 0.1245], ["H", "2i", 0.323, 0.6413, 0.9533], ["H", "2i", 0.4335, 0.7221, 0.3487], ["H", "2i", 0.4648, 0.9153, 0.6506], ["S", "2i", 0.0465, 0.4735, 0.694], ["S", "2i", 0.1735, 0.9579, 0.312], ["S", "2i", 0.4418, 0.6704, 0.154]], "relaxed_in": "r²SCAN+rVV10", "starting_structure": "a measured one from the Crystallography Open Database"}, "ground_state": {"method": "r²SCAN+rVV10", "program": "dft", "energy_above_hull_meV_per_atom": 351, "magnetic_order": "none"}, "notes_on_the_results": {"notes": ["Every transition is moved up by 0.88 eV, which makes the least direct gap 4.57 eV, as in HSE06. That is also its band gap, to within 0.02 eV.", "The transition across r²SCAN+rVV10's least direct gap, at the zone-boundary point k = (0.5, 0, 0), is forbidden or nearly so: its Kane energy 2|p|²/m is under 0.01 eV. The first transition at that point whose mean Kane energy is 1 eV or more lies 1.56 eV higher.", "Some polarisation reaches 1 per μm at 4.71 eV, and at 4.80 eV all of them do, a spread of 0.10 eV. The first polarisation lies at 41° from c and the last at 48° from c, 89° apart.", "Up to 12 eV, the mean ε₂, smoothed by 0.1 eV, has a peak of 7.3 at 6.8 eV.", "The onsets share the error of HSE06's gap. In our tests on crystals other than halides to which it gave 4 to 6 eV, HSE06 missed 14 measured band gaps by 0.4 eV on average, nearly always too narrow, and 28 edges of absorption by as much, either way."]}, "run_times": {"this_property": ["HSE06 single point with band energies (77 atoms, 6 k-points, bands at 6 k-points): 48 s on 32 vCPUs (AMD EPYC).", "r²SCAN+rVV10 single point with independent-particle optics (77 atoms, 24 k-points, 12-point k-mesh for the optics, 389 bands, k·p interpolation between the k-points): 87 s on 16 vCPUs (AMD EPYC).", "r²SCAN+rVV10 single point with independent-particle optics (77 atoms, 24 k-points, 1 k-point for the optics, 126 empty bands): 72 s on 16 vCPUs (AMD EPYC).", "Together these used 68 vCPU-minutes."]}}